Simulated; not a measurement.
{"formula": "NiGa", "space_group": "Pm-3m", "property": "phonon-limited electrical resistivity", "method": {"name": "Harmonic phonons and their coupling to the electrons by linear response in r²SCAN, without spin–orbit coupling, and then the Boltzmann equation, whose result our own script scales to the converged plasma energy", "program": "dft", "known_error": "In our tests it gave 0.35 to 1.6 times the measured resistivities of 37 compounds, and typically 0.85 times."}, "notes": ["The mesh of phonons stands for a supercell 12 Å wide. The electrons' smearing of 0.4 eV, with which the phonons were calculated, can hide a weak charge-density wave. For the sums over the Fermi surface, the phonons and their coupling were interpolated onto a much denser mesh.", "The wire is a square one along an edge of the cubic cell, whose walls scatter every electron diffusely. Wires in other directions may differ: in our two tests on cubic metals, they gave up to 7% more in NiAl, and about twice as much in ReO₃.", "In our tests on 20 superconductors, λ in r²SCAN was typically 1.5 times the value inferred from experiment.", "The remaining notes are on the crystal's structure and ground state.", "A real form can lie above another if it is made at high pressure or temperature. DFT can also misrank two forms, as r²SCAN puts rutile above anatase, and hcp Co above bcc."], "caution": "Some of these results are doubtful; see the notes after them.", "values": {"resistivity_300K_microohm_cm": 10, "resistivity_rise_300K_percent_per_K": 0.35, "resistivity_77K_microohm_cm": 1.9, "resistivity_of_8nm_wire_along_best_of_three_axes_300K_microohm_cm": 22, "current_weighted_mean_free_path_300K_nm": 9.5, "drude_lifetime_300K_fs": 8.8, "electronic_thermal_conductivity_by_wiedemann_franz_300K_W_per_m_K": 72, "plasma_energy_eV": 7.4, "root_mean_square_fermi_speed_1e6_m_per_s": 0.79, "states_of_both_spins_at_fermi_level_per_eV_per_atom": 0.4, "electron_phonon_coupling_lambda": 0.48, "transport_electron_phonon_coupling": 0.57, "phonon_energy_below_which_half_of_the_transport_coupling_lies_meV": 12, "phonon_energy_below_which_half_of_the_resistivity_at_77K_lies_meV": 11}, "structure": {"cell": {"a": 2.878}, "sites": [["Ni", "1a", 0, 0, 0], ["Ga", "1b", 0.5, 0.5, 0.5]], "relaxed_in": "r²SCAN", "starting_structure": "a measured one from the Crystallography Open Database"}, "ground_state": {"method": "r²SCAN", "program": "dft", "energy_above_hull_meV_per_atom": 41, "magnetic_order": "none"}, "notes_on_the_results": {"notes": ["In μΩ cm, the resistivity is 1207 times the transport coupling, λ_tr, over the square of the plasma energy in eV, times 0.97 for how fully 300 K excites the phonons, and times 0.82 for the rest: the current favours the states that scatter least, and the bands change within kT of the Fermi level. The rise with temperature and the value at 77 K are by Ziman's formula, which at 77 K lay 10 to 80% above the full Boltzmann equation in our tests.", "The mean free path isn't scaled to the converged plasma energy, and its convergence with the mesh for the Fermi surface wasn't checked. With an eighth of the points on the mesh for the Fermi surface, the resistivity comes out within 1%, and the wire's differs by 1%. The full mesh's density of states is within 3% of the converged one. The phonons' own mesh wasn't refined. At q = (0.5, 0, 0) and q = (0.5, 0.5, 0) in the reciprocal axes of the cell that is given, where a distortion would double the primitive cell, the phonons are merely interpolated, so an instability there could be missed.", "The remaining notes are on the crystal's structure and ground state.", "The crystal lies 41 meV per atom above another structure of this formula, one built by analogy with a form of NiIn, in space group P6/mmm."]}, "run_times": {"this_property": ["r²SCAN single point (2 atoms, 500 k-points): 3 s on 4 vCPUs (AMD EPYC).", "r²SCAN relaxation, 2 runs (2 atoms): 6 s (3,456 k-points, 4 steps) and 7 s (8,192 k-points, 2 steps) on 4 vCPUs (AMD EPYC).", "r²SCAN DFPT electron–phonon coupling with its ground state, Boltzmann resistivity and Eliashberg equations (2 atoms, 1,458 k-points, 54-point q-mesh, 27,648-point fine k- and q-mesh): 2.5 min on 16 vCPUs (AMD EPYC).", "Together these used 42 vCPU-minutes."]}}